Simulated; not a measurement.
{"series": "Planar faults in RhAl (CsCl type)", "what_changes": "the fault", "about": "These values are gathered from the members' own records, and the series may have further members that aren't given here. A pair of members is compared in the methods that have both. The methods disagree on it if two put it in opposite orders, each by more than any stated margin, and it's otherwise too close to tell if one is within that margin. Signs are counted likewise. A percentage is null where the mean size is within the margin. Agreement between methods doesn't show that they're right.", "quantities": [{"quantity": "the specific resistance at 300 K, in fΩ m²", "methods_and_checks": ["Plane-wave DFT, of a sharp fault that r²SCAN relaxed. A resistance is from the Landauer transmission, and leaves out the perfect crystals' ballistic one. We found no usable measurement of the resistance of a boundary or fault in such a compound. On elemental metals' clean boundaries this method missed its lab check, as in earlier studies, since real polycrystals resisted up to several times as much. These energies haven't been compared with measurements."], "members": [{"member": "Al-rich antiphase boundary on (1 0 0), with the vector 1/2[1 -1 1]", "r²SCAN": 1.17, "PBEsol": 1.21, "LAK": 1.23}, {"member": "Rh-rich antiphase boundary on (1 0 0), with the vector 1/2[1 -1 1]", "r²SCAN": 5.34, "PBEsol": 5.05, "LAK": 5.83}, {"member": "Rh-rich antiphase boundary on (1 1 1), with the vector 1/2[1 -1 1]", "note": "In r²SCAN and LAK: a crystal's potential in the slab strays from its bulk's by over 0.15 eV somewhere, so the slab may be too short.", "r²SCAN": 1.43, "PBEsol": 1.45, "LAK": 1.45}, {"member": "a fault with a vector of about [0.44 -0.38 0.5], which began as the Al-rich antiphase boundary on (2 1 0), with the vector 1/2[1 -1 1]", "note": "Its two sides slid by a further 0.4 Å, so its vector is now about [0.44 -0.38 0.5] in the conventional cell's three vectors, and its values aren't those of the ideal antiphase boundary.", "r²SCAN": 1.72, "PBEsol": 1.69, "LAK": 1.81}, {"member": "a fault with a vector of about [0.58 -0.66 0.5], which began as the Rh-rich antiphase boundary on (2 1 0), with the vector 1/2[1 -1 1]", "note": "Its two sides slid by a further 0.5 Å, so its vector is now about [0.58 -0.66 0.5] in the conventional cell's three vectors, and its values aren't those of the ideal antiphase boundary.", "r²SCAN": 1.37, "PBEsol": 1.33, "LAK": 1.46}, {"member": "a fault with a vector of about [0.66 -0.34 0.19], which began as the Al-rich antiphase boundary on (1 1 1), with the vector 1/2[1 -1 1]", "note": "Its two sides slid by a further 1.1 Å, so its vector is now about [0.66 -0.34 0.19] in the conventional cell's three vectors, and its values aren't those of the ideal antiphase boundary. In r²SCAN, PBEsol and LAK: a crystal's potential in the slab strays from its bulk's by over 0.15 eV somewhere, so the slab may be too short.", "r²SCAN": 2.4, "PBEsol": 2.19, "LAK": 2.74}, {"member": "a fault with a vector of about [0.7 -0.7 0.5], which began as the antiphase boundary on (1 1 0), with the vector 1/2[1 -1 1]", "note": "Its two sides slid by a further 0.8 Å, so its vector is now about [0.7 -0.7 0.5] in the conventional cell's three vectors, and its values aren't those of the ideal antiphase boundary.", "r²SCAN": 3.43, "PBEsol": 3.31, "LAK": 3.68}, {"member": "antiphase boundary on (3 1 0), with the vector 1/2[1 -1 1]", "r²SCAN": 1.5, "PBEsol": 1.49, "LAK": 1.56}], "agreement": {"margin": 0.2, "all methods": {"on_each_member's_sign": {"agree": 8, "disagree": 0}, "on_each_pair's_order": {"agree": 23, "disagree": 0, "too_close_to_tell": 5}}, "PBEsol against r²SCAN": {"on_each_member's_sign": {"agree": 8, "disagree": 0}, "on_each_pair's_order": {"agree": 23, "disagree": 0, "too_close_to_tell": 5}, "mean_difference": -0.08, "mean_absolute_difference_as_percent_of_the_mean_size": 4.1, "mean_absolute_difference_in_changes_between_members_as_percent_of_their_mean_size": 8.9}, "LAK against r²SCAN": {"on_each_member's_sign": {"agree": 8, "disagree": 0}, "on_each_pair's_order": {"agree": 24, "disagree": 0, "too_close_to_tell": 4}, "mean_difference": 0.175, "mean_absolute_difference_as_percent_of_the_mean_size": 7.6, "mean_absolute_difference_in_changes_between_members_as_percent_of_their_mean_size": 12.3}}}, {"quantity": "the energy, in J/m²", "methods_and_checks": ["Plane-wave DFT, of a sharp fault that r²SCAN relaxed. A resistance is from the Landauer transmission, and leaves out the perfect crystals' ballistic one. We found no usable measurement of the resistance of a boundary or fault in such a compound. On elemental metals' clean boundaries this method missed its lab check, as in earlier studies, since real polycrystals resisted up to several times as much. These energies haven't been compared with measurements."], "members": [{"member": "a fault with a vector of about [0.7 -0.7 0.5], which began as the antiphase boundary on (1 1 0), with the vector 1/2[1 -1 1]", "note": "Its two sides slid by a further 0.8 Å, so its vector is now about [0.7 -0.7 0.5] in the conventional cell's three vectors, and its values aren't those of the ideal antiphase boundary.", "r²SCAN": 0.751, "PBEsol": 0.699, "RPBE": 0.598}, {"member": "antiphase boundary on (3 1 0), with the vector 1/2[1 -1 1]", "r²SCAN": 1.953, "PBEsol": 1.902, "RPBE": 1.7}], "agreement": {"margin": 0.02, "all methods": {"on_each_member's_sign": {"agree": 2, "disagree": 0}, "on_each_pair's_order": {"agree": 1, "disagree": 0}}, "PBEsol against r²SCAN": {"on_each_member's_sign": {"agree": 2, "disagree": 0}, "on_each_pair's_order": {"agree": 1, "disagree": 0}, "mean_difference": -0.0515, "mean_absolute_difference_as_percent_of_the_mean_size": 3.8, "mean_absolute_difference_in_changes_between_members_as_percent_of_their_mean_size": 0.1}, "RPBE against r²SCAN": {"on_each_member's_sign": {"agree": 2, "disagree": 0}, "on_each_pair's_order": {"agree": 1, "disagree": 0}, "mean_difference": -0.203, "mean_absolute_difference_as_percent_of_the_mean_size": 15.0, "mean_absolute_difference_in_changes_between_members_as_percent_of_their_mean_size": 8.3}}}]}